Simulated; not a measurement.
{"formula": "Li4CuPu3S8", "space_group": "R-3m", "property": "Bader charges", "method": {"name": "r²SCAN, with Bader's analysis of the density", "program": "our DFT code", "known_error": "In our tests on over 100 crystals, our DFT code's and VASP's mean charges of an element differed by 0.01 e in the median, and by about 0.3 e at most, in perchlorates, where our DFT code's match a calculation with all the electrons."}, "notes": ["Sites are numbered by element in the order of the structure's list, and are given only where an element's atoms differ by 0.05 e or more.", "A Bader charge is not an oxidation state: in a salt it's usually smaller, and in an alloy it also counts how the atoms share the space.", "Our own script averages the atoms' charges, and gives any maximum of the density on a bond between two like atoms of a non-metal or metalloid to those atoms.", "Electrons between the atoms, as in an electride, count as an atom's unless the density has a maximum there.", "The values leave out spin–orbit coupling.", "The remaining notes are on the crystal's structure and ground state.", "A partly filled 5f shell has several states in r²SCAN, and a calculation can end in one that is up to 0.1 eV per atom above the lowest, with another gap and another ranking of the magnetic orders.", "r²SCAN puts the filled 5f levels of plutonium too high and the empty ones too low, which can close a gap, and then makes its magnetic order unreliable.", "r²SCAN can give a metal moments that are too large, or that the real one lacks, and can choose the wrong order."], "caution": "The crystal's structure or ground state is in some doubt; see the notes after the results.", "values": {"mean_charges_e": {"Li": 0.91, "Cu": 0.71, "Pu": 1.88, "S": -1.25}, "charges_of_unlike_sites_e": {"S1": -1.29, "S2": -1.23}, "mean_basin_volumes_Å3": {"Li": 3.9, "Cu": 12.8, "Pu": 18.9, "S": 29.1}}, "structure": {"cell": {"a": 7.742, "c": 18.348}, "sites": [["Li", "3a", 0, 0, 0], ["Li", "9e", 0.5, 0, 0], ["Cu", "3b", 0, 0, 0.5], ["Pu", "9d", 0.5, 0, 0.5], ["S", "6c", 0, 0, 0.2536], ["S", "18h", 0.162, 0.838, 0.5811]], "relaxed_in": "r²SCAN", "starting_structure": "a calculated one from the Alexandria database"}, "ground_state": {"method": "r²SCAN", "program": "our DFT code", "energy_above_hull_meV_per_atom": 60, "magnetic_order": "ferromagnetic"}, "notes_on_the_results": {"notes": ["The remaining notes are on the crystal's structure and ground state.", "The ground state's moments on plutonium are the spins alone, without the orbital moments that spin–orbit coupling brings. The real moments on plutonium, and their order, may be quite different, or they may vanish.", "Spin–orbit coupling takes the ground state's density of states at the Fermi level from 0.60 to 0.82 per eV per atom. So large a change may come from a sharp peak, and is then unreliable."]}, "run_times": {"this_property": ["Our DFT code, r²SCAN single point with Bader charges (16 atoms, 784 k-points, spin-polarised): 12 min on 16 vCPUs (Intel Xeon)."]}}